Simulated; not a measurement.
{"formula": "Sr2Pt4Sn3As", "space_group": "P-4m2", "property": "orbital make-up of the electronic states", "method": {"name": "r²SCAN, with Löwdin's projections of the states", "program": "our DFT code", "known_error": "In our tests on 61 crystals, our DFT code and VASP agreed within 0.05 eV on a centre and 1 point on a share nine times in ten, but another choice of orbitals often changes a share by 10 to 60% of itself, and typically moves a centre by 0.1 eV, or by 0.3 for an early metal's d and 0.7 for a metal's p."}, "notes": ["Our DFT code projects the states on free atoms' orbitals, made orthogonal by Löwdin's method, and our own script averages over energy, so counts and shares are approximate.", "A shell's centre is the mean energy of the middle 80% of its filled states, over all its element's atoms, and its marks are the means around their 10% and 90% points. Its count includes its share of the bonds, so a formally empty shell has one too.", "Energies are from the Fermi level, and states are counted down to −12 eV, or −17 for Sn 5s, Sn 5p, As 4s and As 4p. A shell may have gaps between its marks, so its centre is a mean and needn't be a level. Weight in a distant band can pull a mark far out, and the centre too.", "Densities of states are of both spins, and are converged to about 5%, except beside narrow peaks and in dips. Those at the Fermi level are averaged over about 0.1 eV, so beside a steep edge they take in its tail.", "The rest of the states lies in shells that aren't named, such as most elements' outer s, or in no orbital, as between the atoms. Most metals' empty p shells aren't projected on, so their neighbours' counts and shares take in part of that weight.", "The empty d shell of Sr is projected on for the shares, and not for the counts.", "The d shell of Sr is wide enough to take in part of the neighbours' states, so its weight at the Fermi level can be too high.", "These states are calculated without spin–orbit coupling, which would split Pt 5d and Sn 5p."], "values": {"filled_shells": {"Pt 5d": {"electrons_per_atom": 9.1, "centre_eV": -3.49, "lower_mark_eV": -5.1, "upper_mark_eV": -1.9}, "Sn 5s": {"electrons_per_atom": 1.5, "centre_eV": -7.84, "lower_mark_eV": -9.4, "upper_mark_eV": -1.9}, "Sn 5p": {"electrons_per_atom": 2.9, "centre_eV": -3.41, "lower_mark_eV": -5.9, "upper_mark_eV": -0.5}, "As 4s": {"electrons_per_atom": 1.8, "centre_eV": -11.44, "lower_mark_eV": -12.5, "upper_mark_eV": -4.4}, "As 4p": {"electrons_per_atom": 3.7, "centre_eV": -3.89, "lower_mark_eV": -6.7, "upper_mark_eV": -0.9}}, "states_at_the_fermi_level_per_eV_per_atom": 0.43, "mean_states_per_eV_per_atom_in_ranges_from_the_fermi_level": {"−1.5 to 0 eV": 0.47, "−0.3 to 0 eV": 0.4, "0 to 0.3 eV": 0.49, "0 to 1.5 eV": 0.39}, "shares_at_the_fermi_level_percent": {"Sn 5p": 36, "Pt 5d": 27, "Sr 4d": 18, "As 4p": 6, "Sn 5s": 4, "As 4s": 1, "the rest": 8}, "states_at_the_fermi_level_per_eV_per_atom_of_its_element": {"Sr 4d": 0.38, "Pt 5d": 0.29, "Sn 5s": 0.06, "Sn 5p": 0.51, "As 4s": 0.046, "As 4p": 0.25}}, "structure": {"cell": {"a": 4.674, "c": 10.34}, "sites": [["Sr", "2g", 0, 0.5, 0.253], ["Pt", "1a", 0, 0, 0], ["Pt", "1b", 0.5, 0.5, 0], ["Pt", "2g", 0, 0.5, 0.6173], ["Sn", "1c", 0.5, 0.5, 0.5], ["Sn", "2g", 0, 0.5, 0.8747], ["As", "1d", 0, 0, 0.5]], "relaxed_in": "r²SCAN", "starting_structure": "a calculated one from the Alexandria database"}, "ground_state": {"method": "r²SCAN", "program": "our DFT code", "energy_above_hull_meV_per_atom": 82, "magnetic_order": "none"}, "notes_on_the_results": {"notes": ["Within 1.5 eV of the Fermi level the density of states, per eV and atom and averaged over about 0.1 eV, is highest (0.58) at −0.95 eV. Within 1.5 eV of the Fermi level it is lowest (0.26) at +1.25 eV."]}, "run_times": {"this_property": ["Our DFT code, r²SCAN single point with density of states, 2 runs (10 atoms, 256 k-points, 1,372-point k-mesh for the density of states): 36 to 37 s each on 16 vCPUs (AMD EPYC).", "Of these, the runs added for the analysis of the shells (methods run: r²SCAN) used 9.6 vCPU-minutes.", "Of these, the runs added for the analysis of the Fermi level (methods run: r²SCAN) used 9.9 vCPU-minutes.", "A calculation may also rest on runs that weren't added for it."]}}